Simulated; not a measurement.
{"formula": "Zr2BBr2", "space_group": "R-3m", "property": "plasma frequency and Fermi velocity", "method": {"name": "r²SCAN+rVV10", "program": "The DFT code and BoltzTraP2 26.3.1", "known_error": "In our tests on 28 metals, its plasma frequencies missed the measured ones by 13% in the median and were mostly too high, most of all in the magnets Fe and FeSn, at 1.7 and 2.6 times the measured."}, "notes": ["BoltzTraP2 interpolated the bands from 595 irreducible k-points. The sums over the Fermi surface are at 300 K, without spin–orbit coupling. The plasma frequency is Drude's, unscreened. All electrons are taken to have one mean free path λ, which isn't calculated. Correlations that make electrons heavier are left out."], "values": {"plasma_frequency_eV": 3.58, "rms_fermi_velocity_1e5_m_per_s": 6.51, "resistivity_times_mean_free_path_1e-16_ohm_m2": 25.0, "lowest_plasma_frequency_eV": 0.56, "highest_plasma_frequency_eV": 4.37, "resistivity_times_mean_free_path_along_best_axis_1e-16_ohm_m2": 16.8, "resistivity_times_mean_free_path_along_worst_axis_1e-16_ohm_m2": null}, "structure": {"cell": {"a": 3.568, "c": 28.635}, "sites": [["Zr", "6c", 0, 0, 0.3776], ["B", "3a", 0, 0, 0], ["Br", "6c", 0, 0, 0.2231]], "relaxed_in": "r²SCAN+rVV10", "starting_structure": "a calculated one from the Alexandria database"}, "ground_state": {"method": "r²SCAN+rVV10", "program": "dft", "energy_above_hull_meV_per_atom": 0, "magnetic_order": "none"}, "notes_on_the_results": {"notes": ["The plasma frequency is 4.37 eV in the ab plane and 0.56 along c, with a root mean square of 3.58. On their own k-mesh, these sums have 0.24 states per eV and atom at the Fermi level.", "The resistivity times λ is 16.8 × 10⁻¹⁶ Ω m² in the ab plane and 1100 along c, with a harmonic mean of 25.0. A product of over 999 isn't given as a value, since it is only rough, and the k-mesh's noise can make it far too low."]}, "run_times": {"this_property": ["r²SCAN+rVV10 single point with band energies (5 atoms, 512 k-points, bands at 88 k-points): 11 s on 4 vCPUs (Intel Xeon).", "r²SCAN+rVV10 single point with band energies, 4 runs (5 atoms, 512 k-points): from 7 s (bands at 320 k-points) to 14 s (bands at 595 k-points) on 16 vCPUs (Intel Xeon), summing to 38 s.", "BoltzTraP2, band interpolation and Boltzmann transport, 3 runs (5 atoms, 1 band): from 4 s (88 irreducible k-points) to 7 s (595 irreducible k-points) on 4 vCPUs (Intel Xeon), summing to 16 s.", "Together these used 12 vCPU-minutes."]}}